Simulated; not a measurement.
{"formula": "VSiF6", "space_group": "R-3", "property": "vacancy", "of": {"defect": "F vacancy", "charge": 0}, "method": {"name": "r²SCAN+U (U = 1 eV on V) supercell, relaxed in a fixed cell", "program": "dft", "known_error": ""}, "notes": ["It is in a ferromagnetic supercell of 104 atoms that repeats every 11.2 Å.", "With a U, the energy of elemental F has a shift that is fitted to measured formation enthalpies.", "In the compound the chemical potential of F is at most its element's, and wherever it is lower, the vacancy costs less by as much.", "Only the neutral defect was calculated, though in a crystal with a gap a charged one may cost less.", "The remaining notes are on the crystal's structure and ground state.", "In our tests on five chlorides and bromides, the gap in r²SCAN with a U was up to 1.5 eV too narrow. We have tested no fluoride, whose gap may be several eV too narrow.", "r²SCAN+U can choose the wrong magnetic order, or give one to a crystal that really has none."], "caution": "The crystal's structure or ground state is in some doubt; see the notes after the results.", "structure": {"cell": {"a": 4.933, "c": 13.118}, "sites": [["V", "3a", 0, 0, 0], ["Si", "3b", 0, 0, 0.5], ["F", "18f", 0.027, 0.2925, 0.5744]], "relaxed_in": "r²SCAN+U (U = 1 eV on V)", "starting_structure": "a calculated one from the Alexandria database"}, "values": {"formation_energy_with_its_atom_put_in_its_element_eV": 6.53, "element_as": "F₂'s fitted energy", "change_of_net_moment_muB": 1.0}, "ground_state": {"method": "r²SCAN+U", "program": "dft", "energy_above_hull_meV_per_atom": 0, "magnetic_order": "ferromagnetic", "kind_of_order_is_decided_in_this_method": false}, "notes_on_the_results": {"notes": ["Relaxing moves the nearest atom, Si, by 0.10 Å inwards.", "The crystal's gap in r²SCAN+U is 3.82 eV, and the vacancy leaves 1.0 empty states in it, about 2.7 eV above the valence band, and 1.0 empty states in it, about 3.4 eV above the valence band. Its filled levels lie up to about 0.2 eV above the valence band, so any electrons that it frees lie there or lower.", "Taken as a simple anion's, the vacancy frees one electron. A U can hold it on single atoms, so relaxations were started with it on chosen atoms, and with none chosen. In the lowest, no single atom with a U takes up much of it. Every start ended in that state. Other placements may be lower.", "A learned potential (PET-OMat) gave DFT its first guess. It also pushed the atoms around this vacancy to look for other minima, and the lowest that it reached in that way led DFT to the form that counts. Such a search can miss a still lower one. Also relaxed: the same site from its first guess, 0.20 eV higher (its largest move is F's 0.18 Å).", "The remaining notes are on the crystal's structure and ground state.", "The magnetic order is undecided, since the lowest states are too close to rank with confidence.", "The gap depends on the order: in r²SCAN+U and on the same k-points, another state, with opposed spins and no net moment, has a gap that is 0.12 eV wider."]}, "run_times": {"this_property": ["The learned potential PET-OMat, relaxations of a supercell with a vacancy (103 atoms, 1 defect position): 72 s on 16 vCPUs (Intel Xeon).", "r²SCAN+U relaxation in a fixed cell, 7 runs (2×2×2 k-mesh, spin-polarised): from 80 s (104 atoms, 5 steps) to 3.0 min (103 atoms, 7 steps) on 16 vCPUs, summing to 16 min.", "r²SCAN+U single point (8 atoms, 104 k-points, spin-polarised): 10 s on 4 vCPUs (AMD EPYC).", "r²SCAN+U single point, 2 runs (spin-polarised): 10 s (8 atoms, 351 k-points) and 2.9 min (103 atoms, 3×3×3 k-mesh) on 16 vCPUs (AMD EPYC).", "Together these used 5.3 vCPU-hours.", "Its runs, timed or not, include those on the perfect crystal, but not any shared ones behind its element's energy."]}}